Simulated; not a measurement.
{"formula": "V(CO3)2", "space_group": "I-42d", "property": "altermagnetism and spin splitting", "method": {"name": "r²SCAN+U (U = 1 eV on V)", "program": "dft", "known_error": "Its classing of a given order agreed with a second analysis for all 137 antiferromagnets in our tests, and r²SCAN overstated the largest splitting by 40% in the one metal that we set against photoemission (Yang et al., arXiv:2405.12575)."}, "notes": ["These values belong to the calculated collinear order, which may well not be the real one, and another order would have others.", "The remaining notes are on the crystal's structure and ground state.", "r²SCAN+U can choose the wrong magnetic order, or give one to a crystal that really has none.", "A U can give moments to a compound with one d electron that really has none, as it does the metal SrVO₃, and VO₂, whose ions really pair."], "caution": "Some of these results are doubtful; see the notes after them.", "values": {"is_altermagnet": true, "largest_spin_moment_within_a_sphere_μB": 0.81, "wave_type": "d", "mean_splitting_in_the_top_1_eV_of_filled_states_eV": 0.011, "mean_splitting_in_the_bottom_1_eV_of_empty_states_eV": 0.008, "largest_splitting_in_those_filled_states_eV": 0.055, "is_clearly_below_other_sorts_of_order": false, "best_other_order_less_best_altermagnet_meV_per_magnetic_atom": 0.0}, "structure": {"cell": {"a": 9.779, "c": 8.969}, "sites": [["V", "8d", 0.2134, 0.25, 0.125], ["C", "16e", 0.0507, 0.202, 0.8488], ["O", "16e", 0.0673, 0.7009, 0.462], ["O", "16e", 0.0648, 0.2043, 0.9895], ["O", "16e", 0.1554, 0.1961, 0.7626]], "relaxed_in": "r²SCAN+U (U = 1 eV on V)", "starting_structure": "a calculated one from the Alexandria database"}, "ground_state": {"method": "r²SCAN+U", "program": "dft", "energy_above_hull_meV_per_atom": 73, "magnetic_order": "antiferromagnetic"}, "notes_on_the_results": {"notes": ["In the calculated order, spins are opposed in all of the V–V pairs at 4.54 Å and in half at 5.07 Å. The real crystal's pattern can be another.", "It is an altermagnet, of d-wave type. No translation or inversion takes one spin's atoms to the other's, but a twofold rotation does. So the two spins' bands are split, with a sign that changes across two surfaces through Γ. Of the orders that were searched, the best that isn't an altermagnet lies within 1 meV per V of it, which is too close to rank. That compares the best order of each sort on the structure and k-points of the search's rougher runs, and so leaves out what each gains by relaxing. An order that alternates from cell to cell is no altermagnet. For each of the 4 distinct ways to double the cell, the one that is most like this order was also run, with no atom moved from this order's own relaxed structure. The lowest of those, which alternates across the (110) planes, lies within 1 meV per V of it, which is too close to rank. The energy that is given for the best other order counts the lowest of the doubled cells too.", "The splittings leave out spin–orbit coupling, and are between each band and the same band of the other spin at its k-point. A mean splitting is over a mesh of 251 k-points that is skewed to keep off the planes where symmetry allows no splitting. The largest splitting found in the top 1 eV of the filled states is 0.055 eV, between −0.06 and 0.00 eV from the valence top, at the zone-boundary point k = (0.5, 0, 0.5). Bands are paired in order of energy, which understates a splitting where they cross. Here k is in the reciprocal axes of the conventional cell.", "The remaining notes are on the crystal's structure and ground state.", "Another structure of this formula, one from the Materials Project in space group P2_1/c, lies 20 meV per atom below the crystal."]}, "run_times": {"this_property": ["r²SCAN+U single point with band energies (36 atoms, 5×5×5 k-mesh, bands at 125 k-points, spin-polarised): 3.7 min on 16 vCPUs (Intel Xeon).", "r²SCAN+U single point, 5 runs (spin-polarised): from 38 s to 2.9 min (both of those: 72 atoms, 32 k-points) on 16 vCPUs (Intel Xeon), summing to 7.1 min.", "Together these used 2.9 vCPU-hours."]}}